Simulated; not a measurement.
{"material": "Nb₃Au₂ on Ge(001)", "family": "metallic compounds on silicon and germanium", "design": {"semiconductor": "Ge", "face": "(001)", "contact": "Nb3Au2"}, "name": "Nb₃Au₂ on Ge(001)", "semiconductor": "Ge", "semiconductor_face": "(001)", "contact": "Nb3Au2", "contact_structure": "relaxed from COD 1510447", "contact_space_group": "I4/mmm", "spin": "none, so any magnetic order is left out", "terminating_element": null, "segregated_element": null, "method": "Periodic cells of alternating semiconductor and contact, each with two interfaces and its own orientation of the contact, which takes the strain. The learned potential PET-MAD chose each cell's endings and arrangement. Our DFT code then relaxed all but the semiconductor's middle in r²SCAN (PAW, 480 eV). A barrier joins r²SCAN's Fermi level to the bulk's HSE06 band edges through the electrostatic potential in that middle, with spin–orbit coupling in the valence edge. It and the interface energy are means of the cell's two interfaces. The interface energy is against the bulk semiconductor and the strained contact, whose strain energy is the learned potential's, at the chemical potentials given, which are in the middle of any range that is left free, and against the pure element for any added atoms. That with no reservoir has each cell at the potentials that favour it least, of those that the two crystals allow. A relaxation has settled once its forces are under 0.12 eV/Å and the next step promises under 0.03 eV, or once they are under 0.35 eV/Å and two steps have gained under 0.03 eV.", "check_against_measurements": {"summary": "This method failed its comparison with measurements on such contacts. Against published barriers of 12 compound contacts on Si and Ge, half of them sputtered nitrides and most with one reading, it was 0.30 eV off (root mean square). The difference between two contacts was 0.36 eV off, which is worse than the 0.26 eV of predicting none, and had the right sign in only 7 of 18 pairs that differ by 0.2 eV or more. Three of the nitrides, including the worst miss, had an amorphous layer at the interface, which the calculation lacks, but it fails without them too. SiGe and interface energies are unchecked. So these values are this method's, and aren't known to be a real contact's.", "properties": {}}, "known_limit": "In the comparison with measurements, six of the seven contacts on Ge whose electron barriers were calculated under 0.35 eV measure 0.49 to 0.60 eV. So a low calculated electron barrier on Ge, or a high one for holes, is probably not a real contact's.", "notes": ["every interface is clean and at 0 K; the search lets the outer 3 to 4 Å of each crystal mix, which for a reactive metal can take up most or all of the contact, as that may be only 11 Å thick", "the search is short and can miss the lowest arrangement, and the barriers have no image lowering or band bending", "the k-mesh is shifted to leave out the zone's centre, so states at a band's very edge aren't sampled; a negative barrier means that the Fermi level lies in the band, and its size is rough", "VASP supplied the band edges' small steps from the k-mesh to the true extrema, and the spin–orbit shift"], "caution": "Some of these results are doubtful; see the notes after them.", "electron_barrier_eV": 0.52, "hole_barrier_eV": 0.13, "hse06_band_gap_eV": 0.65, "interface_energy_J_per_m2": 0.67, "interface_energy_with_no_reservoir_J_per_m2": 1.03, "values_are": "means over the cells", "cells_without_a_result": 0, "barrier_standard_error_eV": 0.3, "barrier_standard_error_is": "from the difference between a cell's two interfaces", "chemical_potentials_against_the_elements_eV": {"Ge": 0.0, "Nb": -0.16, "Au": -0.24}, "cells": [{"contact_face": "(001)", "contact_strains_percent": [5.5, 5.5], "area_angstrom2": 64.4, "formula": "Au20Ge58Nb48", "electron_barrier_eV": 0.52, "hole_barrier_eV": 0.13, "interface_energy_J_per_m2": 0.67, "rough_electron_barriers_at_the_semiconductors_upper_and_lower_faces_from_the_field_in_its_middle_eV": [0.23, 0.82], "depth_of_the_deepest_atom_whose_bonding_differs_from_the_bulks_angstrom": 5.8, "k_mesh": [4, 4, 1], "largest_force_eV_per_angstrom": 0.085, "relaxation_settled": true, "thickest_mixed_layer_angstrom": 2.1, "contact_atoms": 68, "contact_atoms_over_3.6_angstrom_from_the_semiconductors": 45, "structure_from_the_learned_potential": {"lattice_angstrom": [[8.027, 0.0, 0.0], [0.0, 8.027, 0.0], [-0.983, 3.781, 39.427]], "species": ["Nb", "Nb", "Nb", "Nb", "Nb", "Nb", "Nb", "Nb", "Nb", "Nb", "Nb", "Nb", "Nb", "Nb", "Nb", "Ge", "Ge", "Ge", "Ge", "Ge", "Ge", "Nb", "Ge", "Ge", "Nb", "Ge", "Ge", "Ge", "Ge", "Ge", "Ge", "Ge", "Ge", "Ge", "Ge", "Ge", "Ge", "Ge", "Ge", "Ge", "Ge", "Ge", "Ge", "Ge", "Ge", "Ge", "Ge", "Ge", "Ge", "Ge", "Ge", "Ge", "Ge", "Ge", "Ge", "Ge", "Ge", "Ge", "Ge", "Ge", "Ge", "Ge", "Ge", "Ge", "Ge", "Ge", "Nb", "Ge", "Ge", "Ge", "Ge", "Ge", "Ge", "Ge", "Ge", "Ge", "Nb", "Nb", "Nb", "Nb", "Nb", "Nb", "Nb", "Nb", "Nb", "Nb", "Nb", "Nb", "Nb", "Nb", "Nb", "Au", "Au", "Au", "Au", "Au", "Au", "Au", "Au", "Au", "Au", "Nb", "Nb", "Nb", "Nb", "Nb", "Nb", "Nb", "Nb", "Nb", "Nb", "Nb", "Nb", "Nb", "Nb", "Nb", "Au", "Au", "Au", "Au", "Au", "Au", "Au", "Au", "Au", "Au"], "cartesian_positions_angstrom": [[3.904, 1.947, -14.446], [2.292, 5.162, -14.433], [7.118, 3.564, -14.439], [0.682, 0.331, -14.424], [5.503, 6.763, -14.428], [3.068, 7.53, -12.995], [4.718, 4.38, -13.028], [1.468, 2.774, -12.992], [7.916, 5.964, -13.006], [6.352, 1.123, -12.957], [3.907, 1.959, -11.499], [2.302, 5.146, -11.3], [7.196, 3.525, -11.376], [0.627, 0.337, -11.378], [5.52, 6.763, -11.336], [3.114, 7.6, -10.351], [4.772, 4.305, -10.396], [1.591, 2.66, -10.321], [7.943, 5.922, -10.333], [6.152, 1.266, -10.215], [6.326, 7.278, -8.695], [3.798, 2.329, -8.603], [1.894, 4.304, -8.441], [2.221, 0.146, -8.122], [3.942, 5.89, -8.425], [4.42, 0.083, -6.917], [8.053, 7.92, -7.044], [5.634, 3.998, -7.823], [7.947, 3.984, -7.025], [4.018, 5.863, -5.735], [4.038, 2.286, -5.791], [0.004, 5.96, -5.604], [-0.012, 1.953, -5.666], [6.02, 2.007, -4.257], [6.02, 6.02, -4.257], [2.007, 2.007, -4.257], [2.007, 6.02, -4.257], [6.02, 4.013, -2.838], [6.02, 8.027, -2.838], [2.007, 4.013, -2.838], [2.007, 8.027, -2.838], [0.0, 0.0, -1.419], [0.0, 4.013, -1.419], [4.013, 0.0, -1.419], [4.013, 4.013, -1.419], [0.0, 2.007, 0.0], [0.0, 6.02, 0.0], [4.013, 2.007, 0.0], [4.013, 6.02, 0.0], [2.007, 6.02, 1.419], [2.007, 2.007, 1.419], [6.02, 6.02, 1.419], [6.02, 2.007, 1.419], [2.007, 8.027, 2.838], [2.007, 4.013, 2.838], [6.02, 8.027, 2.838], [6.02, 4.013, 2.838], [4.013, 4.013, 4.257], [4.013, 0.0, 4.257], [8.027, 4.013, 4.257], [8.027, 0.0, 4.257], [3.957, 6.063, 5.687], [3.915, 1.98, 5.7], [8.07, 5.767, 5.989], [8.276, 2.039, 5.584], [6.078, 1.981, 6.822], [7.975, 8.073, 7.242], [7.038, 4.091, 7.671], [5.783, 6.57, 7.265], [2.229, 1.526, 7.501], [2.281, 6.483, 7.462], [3.734, 8.095, 9.139], [5.259, 4.905, 9.22], [6.952, 1.662, 9.195], [2.073, 3.405, 9.152], [0.454, 6.541, 9.327], [6.083, 7.319, 10.17], [2.884, 5.714, 10.165], [4.483, 2.491, 10.236], [1.309, 0.943, 10.234], [7.718, 4.095, 10.274], [3.704, 8.119, 11.834], [5.316, 4.928, 11.866], [6.898, 1.701, 11.852], [2.126, 3.298, 11.85], [0.509, 6.54, 11.919], [4.511, 2.509, 13.279], [1.302, 0.902, 13.291], [6.111, 7.33, 13.287], [2.919, 5.724, 13.299], [7.726, 4.113, 13.317], [3.712, 8.128, 14.754], [6.922, 1.7, 14.759], [5.32, 4.914, 14.766], [2.112, 3.314, 14.758], [0.5, 6.522, 14.786], [1.309, 0.906, 16.22], [4.517, 2.504, 16.22], [2.916, 5.718, 16.224], [7.728, 4.106, 16.226], [6.117, 7.325, 16.222], [3.713, 8.129, 17.694], [6.926, 1.705, 17.696], [5.321, 4.917, 17.698], [2.111, 3.315, 17.698], [0.503, 6.524, 17.703], [6.124, 7.332, 19.146], [1.309, 0.912, 19.146], [7.73, 4.122, 19.15], [4.519, 2.517, 19.145], [2.915, 5.727, 19.149], [3.717, 8.136, 20.588], [6.926, 1.714, 20.591], [5.322, 4.925, 20.595], [2.112, 3.319, 20.593], [0.51, 6.529, 20.593], [6.131, 7.325, 22.062], [1.308, 0.91, 22.065], [7.728, 4.12, 22.067], [4.521, 2.519, 22.066], [2.918, 5.723, 22.068], [3.721, 8.136, 23.51], [6.928, 1.711, 23.515], [5.327, 4.923, 23.542], [2.115, 3.314, 23.524], [0.513, 6.521, 23.528]]}, "structure_relaxed_in_r2scan": {"lattice_angstrom": [[8.027, 0.0, 0.0], [0.0, 8.027, 0.0], [-0.974, 3.789, 39.405]], "species": ["Nb", "Nb", "Nb", "Nb", "Nb", "Nb", "Nb", "Nb", "Nb", "Nb", "Nb", "Nb", "Nb", "Nb", "Nb", "Ge", "Ge", "Ge", "Ge", "Ge", "Ge", "Nb", "Ge", "Ge", "Nb", "Ge", "Ge", "Ge", "Ge", "Ge", "Ge", "Ge", "Ge", "Ge", "Ge", "Ge", "Ge", "Ge", "Ge", "Ge", "Ge", "Ge", "Ge", "Ge", "Ge", "Ge", "Ge", "Ge", "Ge", "Ge", "Ge", "Ge", "Ge", "Ge", "Ge", "Ge", "Ge", "Ge", "Ge", "Ge", "Ge", "Ge", "Ge", "Ge", "Ge", "Ge", "Nb", "Ge", "Ge", "Ge", "Ge", "Ge", "Ge", "Ge", "Ge", "Ge", "Nb", "Nb", "Nb", "Nb", "Nb", "Nb", "Nb", "Nb", "Nb", "Nb", "Nb", "Nb", "Nb", "Nb", "Nb", "Au", "Au", "Au", "Au", "Au", "Au", "Au", "Au", "Au", "Au", "Nb", "Nb", "Nb", "Nb", "Nb", "Nb", "Nb", "Nb", "Nb", "Nb", "Nb", "Nb", "Nb", "Nb", "Nb", "Au", "Au", "Au", "Au", "Au", "Au", "Au", "Au", "Au", "Au"], "cartesian_positions_angstrom": [[3.898, 1.946, -14.447], [2.277, 5.16, -14.44], [7.122, 3.549, -14.47], [0.64, 0.304, -14.438], [5.476, 6.745, -14.432], [3.036, 7.529, -12.997], [4.704, 4.386, -13.035], [1.447, 2.766, -12.998], [7.888, 5.933, -13.021], [6.336, 1.126, -12.973], [3.895, 1.949, -11.526], [2.292, 5.131, -11.306], [7.169, 3.535, -11.393], [0.622, 0.304, -11.388], [5.471, 6.757, -11.327], [3.075, 7.573, -10.362], [4.746, 4.3, -10.397], [1.6, 2.636, -10.297], [7.921, 5.917, -10.33], [6.117, 1.245, -10.215], [6.304, 7.239, -8.719], [3.838, 2.372, -8.61], [1.864, 4.366, -8.467], [2.148, 0.243, -8.213], [3.922, 5.894, -8.447], [4.324, 0.072, -6.959], [8.033, 7.91, -7.076], [5.651, 4.069, -7.826], [7.951, 3.988, -7.031], [4.009, 5.89, -5.739], [4.039, 2.254, -5.785], [0.01, 5.965, -5.607], [-0.011, 1.948, -5.678], [6.02, 2.007, -4.257], [6.02, 6.02, -4.257], [2.007, 2.007, -4.257], [2.007, 6.02, -4.257], [6.02, 4.013, -2.838], [6.02, 8.027, -2.838], [2.007, 4.013, -2.838], [2.007, 8.027, -2.838], [0.0, 0.0, -1.419], [0.0, 4.013, -1.419], [4.013, 0.0, -1.419], [4.013, 4.013, -1.419], [0.0, 2.007, 0.0], [0.0, 6.02, 0.0], [4.013, 2.007, 0.0], [4.013, 6.02, 0.0], [2.007, 6.02, 1.419], [2.007, 2.007, 1.419], [6.02, 6.02, 1.419], [6.02, 2.007, 1.419], [2.007, 8.027, 2.838], [2.007, 4.013, 2.838], [6.02, 8.027, 2.838], [6.02, 4.013, 2.838], [4.013, 4.013, 4.257], [4.013, 0.0, 4.257], [8.027, 4.013, 4.257], [8.027, 0.0, 4.257], [3.976, 6.065, 5.708], [3.952, 1.975, 5.718], [7.932, 5.791, 5.962], [8.313, 2.025, 5.564], [6.145, 1.983, 6.798], [7.989, 8.008, 7.228], [7.104, 4.114, 7.685], [5.692, 6.729, 7.36], [2.213, 1.552, 7.489], [2.302, 6.555, 7.472], [3.726, 8.13, 9.13], [5.235, 4.903, 9.179], [6.898, 1.664, 9.159], [2.038, 3.421, 9.15], [0.429, 6.5, 9.294], [6.064, 7.304, 10.164], [2.858, 5.735, 10.175], [4.474, 2.5, 10.292], [1.253, 0.932, 10.19], [7.669, 4.112, 10.299], [3.684, 8.132, 11.842], [5.314, 4.936, 11.861], [6.873, 1.695, 11.835], [2.096, 3.292, 11.864], [0.498, 6.56, 11.9], [4.497, 2.512, 13.29], [1.272, 0.911, 13.277], [6.087, 7.31, 13.286], [2.913, 5.739, 13.269], [7.722, 4.115, 13.33], [3.683, 8.146, 14.758], [6.903, 1.703, 14.751], [5.308, 4.909, 14.769], [2.105, 3.325, 14.764], [0.486, 6.516, 14.775], [1.286, 0.914, 16.196], [4.5, 2.508, 16.201], [2.907, 5.73, 16.195], [7.722, 4.106, 16.213], [6.098, 7.33, 16.195], [3.7, 8.129, 17.651], [6.914, 1.701, 17.649], [5.304, 4.917, 17.656], [2.11, 3.317, 17.655], [0.492, 6.532, 17.655], [6.117, 7.33, 19.127], [1.3, 0.909, 19.13], [7.722, 4.118, 19.134], [4.513, 2.511, 19.13], [2.905, 5.722, 19.129], [3.716, 8.135, 20.602], [6.919, 1.712, 20.604], [5.32, 4.92, 20.607], [2.093, 3.32, 20.609], [0.508, 6.527, 20.607], [6.137, 7.317, 22.052], [1.312, 0.909, 22.061], [7.713, 4.123, 22.063], [4.5, 2.526, 22.06], [2.915, 5.722, 22.057], [3.729, 8.129, 23.486], [6.914, 1.707, 23.477], [5.31, 4.924, 23.513], [2.09, 3.325, 23.508], [0.516, 6.516, 23.508]]}}], "notes_on_the_results": {"notes": ["at electron barriers under 0.28 eV the Fermi level is inside r²SCAN's own conduction band, whose electrons may hold the barrier up", "at hole barriers under 0.02 eV the Fermi level is inside r²SCAN's own valence band, whose holes may hold the barrier up", "in its cell the two crystals have mixed, so the interface isn't abrupt: the barrier there is that of the mixed layer found, and not of the contact's own crystal and face, and the interface energy includes the heat of that reaction, as far as this thin cell and short search let it go", "the search could add or remove atoms at the chemical potentials given, as if from a reservoir, and the interface energy includes what that gained; had the two crystals been their only source, with pure elements left over, the same cells would give 1.03 J/m², or less if those elements reacted in turn"]}, "run_times": ["structure search with the learned potential PET-MAD, 2 runs (126 to 170 atoms): 635 to 765 s each on 16 vCPUs (AMD EPYC).", "r²SCAN relaxation in our DFT code (126 atoms): 485 s on 16 vCPUs (Intel Xeon).", "r²SCAN single point in our DFT code (126 atoms): 897 s on 16 vCPUs (AMD EPYC)."]}